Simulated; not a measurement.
{"formula": "SbO2", "space_group": "Pna2_1", "property": "relaxed structure and ground state", "method": {"name": "PBEsol", "program": "dft", "in_general": "The crystal is relaxed with density functional theory in a plane-wave PAW code, using PBEsol, a GGA functional, with spin. DFT starts from a learned potential's guess (PET-MAD or PET-OMat) where that lies near the starting structure, and from the starting structure too where the guess goes far. A few collinear magnetic orders are tried wherever a moment survives, and the relaxation keeps the starting symmetry unless such an order lowers it. All this is at 0 K, for perfectly ordered crystals, without zero-point energy, spin–orbit coupling, a Hubbard U or long-range dispersion forces.", "caveats": ["This is the usual orthorhombic Sb₂O₄. An early report has it as cubic."]}, "values": {"volume_Å3_per_atom": 13.03, "density_g_per_cm3": 6.53, "formation_energy_eV_per_atom": -1.412, "band_gap_eV": 2.07, "least_direct_gap_eV": 2.09, "magnetic_order": "none"}, "structure": {"cell": {"a": 5.474, "b": 4.84, "c": 11.799}, "sites": [["Sb", "4a", 0.0241, 0.0323, 0], ["Sb", "4a", 0.1292, 0.5016, 0.248], ["O", "4a", 0.0769, 0.8029, 0.8073], ["O", "4a", 0.1503, 0.6665, 0.4061], ["O", "4a", 0.155, 0.2985, 0.6882], ["O", "4a", 0.1831, 0.3409, 0.0934]], "relaxed_in": "PBEsol", "starting_structure": "a measured one from the Crystallography Open Database", "before_relaxation": {"space_group": "Pna2_1", "cell": {"a": 5.434, "b": 4.809, "c": 11.779}, "sites": [["Sb", "4a", 0.0225, 0.0358, 0], ["Sb", "4a", 0.1273, 0.5008, 0.2483], ["O", "4a", 0.0822, 0.7979, 0.8052], ["O", "4a", 0.1482, 0.668, 0.4076], ["O", "4a", 0.1512, 0.2946, 0.6912], ["O", "4a", 0.1825, 0.3428, 0.0952]]}}, "measured": ["Measured at an unlisted temperature: a = 5.434 Å, b = 4.809 Å and c = 11.779 Å (Amador et al., Inorganic Chemistry, 1988; COD 9012516). The relaxed volume is 1.6% larger. In the measured cell, the relaxed fractional coordinates put every atom within 0.05 Å of its measured place."], "notes_on_the_results": {"notes": ["Relaxed SbO₂: space group Pna2_1, 24 atoms in the primitive cell, 13.03 Å³ per atom, 6.53 g/cm³", "Neighbours: Sb1 has 6 O (4 at 2.05 to 2.25, 1 at 2.55 and 1 at 2.91 Å) [1 more O at 3.05 Å]. Sb2 has 6 O at 1.96 to 2.03 Å [SbO₆ octahedron, angles 80 to 100°]. O1 has 3 Sb (1 at 1.98, 1 at 2.00 and 1 at 2.55 Å, the nearest two 134° apart). O2 has 3 Sb (1 at 2.03, 1 at 2.06 and 1 at 2.20 Å). O3 has 3 Sb (1 at 1.96, 1 at 1.99 and 1 at 2.91 Å, the nearest two 134° apart). O4 has 3 Sb (1 at 2.01, 1 at 2.05 and 1 at 2.25 Å). The shortest Sb–Sb distance is 3.45 Å.", "Formation energy: −1.412 eV per atom, from rhombohedral Sb (space group R-3m) and O₂ molecules.", "Magnetism: no moments survive from a start with parallel spins.", "Band gap (PBEsol): 2.07 eV, indirect, from Γ to a point near k = (0, 0, 0.27). At their nearest, the two edges' k-points lie 0.14 Å⁻¹ apart. The least direct gap is 2.09 eV, at a point near k = (0, 0, 0.22). Here k is in the reciprocal axes of the conventional cell."]}, "run_times": {"this_calculation": ["PBEsol single point, 2 runs (24 atoms): 19 s (32 k-points, spin-polarised) and 36 s (120 k-points) on 4 vCPUs (AMD EPYC).", "PBEsol relaxation (24 atoms, 32 k-points, 7 steps): 39 s on 4 vCPUs (AMD EPYC).", "PBEsol single point with band energies (24 atoms, 32 k-points, bands at 70 k-points): 32 s on 16 vCPUs (Intel Xeon).", "PBEsol single point with band energies, 2 runs (24 atoms, 32 k-points): 12 s (bands at 8 k-points) and 13 s (bands at 13 k-points) on 4 vCPUs (AMD EPYC).", "Together these used 16 vCPU-minutes."]}}